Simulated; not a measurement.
{"formula": "Os2OBr8", "space_group": "C2/m", "property": "Bader charges", "method": {"name": "r²SCAN+rVV10, with Bader's analysis of the density", "program": "our DFT code", "known_error": "In our tests on over 100 crystals, our DFT code's and VASP's mean charges of an element differed by 0.01 e in the median, and by about 0.3 e at most, in perchlorates, where our DFT code's match a calculation with all the electrons."}, "notes": ["A Bader charge is not an oxidation state: in a salt it's usually smaller, and in an alloy it also counts how the atoms share the space.", "Our own script averages the atoms' charges, and gives any maximum of the density on a bond between two like atoms of a non-metal or metalloid to those atoms.", "The values leave out spin–orbit coupling.", "The remaining notes are on the crystal's structure and ground state.", "Without a U, the gap in r²SCAN+rVV10 of a compound with moments on an open d shell can be several times too narrow.", "The magnetic orders were compared without spin–orbit coupling, which is strong on Os, and can change which is lowest.", "r²SCAN+rVV10 can choose the wrong magnetic order, or give one to a crystal that really has none."], "values": {"mean_charges_e": {"Os": 1.46, "O": -0.83, "Br": -0.26}, "mean_basin_volumes_Å3": {"Os": 14.3, "O": 12.5, "Br": 33.9}}, "structure": {"cell": {"a": 8.222, "b": 11.223, "c": 6.823, "beta": 96.46}, "sites": [["Os", "4i", 0.0946, 0, 0.2545], ["O", "2a", 0, 0, 0], ["Br", "4i", 0.1917, 0, 0.6228], ["Br", "4i", 0.376, 0, 0.1875], ["Br", "8j", 0.0922, 0.2174, 0.2696]], "relaxed_in": "r²SCAN+rVV10", "starting_structure": "a calculated one from the Alexandria database"}, "ground_state": {"method": "r²SCAN+rVV10", "program": "our DFT code", "energy_above_hull_meV_per_atom": 42, "magnetic_order": "antiferromagnetic"}, "run_times": {"this_property": ["Our DFT code, r²SCAN+rVV10 single point with Bader charges (22 atoms, 80 k-points, spin-polarised): 43 s on 16 vCPUs (Intel Xeon)."]}}